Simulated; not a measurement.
{"formula": "Y2MgGeC", "space_group": "P4/mmm", "property": "orbital make-up of the electronic states", "method": {"name": "r²SCAN, with Löwdin's projections of the states", "program": "our DFT code", "known_error": "In our tests on 61 crystals, our DFT code and VASP agreed within 0.05 eV on a centre and 1 point on a share nine times in ten, but another choice of orbitals often changes a share by 10 to 60% of itself, and typically moves a centre by 0.1 eV, or by 0.3 for an early metal's d and 0.7 for a metal's p."}, "notes": ["Our DFT code projects the states on free atoms' orbitals, made orthogonal by Löwdin's method, and our own script averages over energy, so counts and shares are approximate.", "A shell's centre is the mean energy of the middle 80% of its filled states, over all its element's atoms, and its marks are the means around their 10% and 90% points. Its count includes its share of the bonds, so a formally empty shell has one too.", "Energies are from the Fermi level, and states are counted down to −17 eV. A shell may have gaps between its marks, so its centre is a mean and needn't be a level. Weight in a distant band can pull a mark far out, and the centre too.", "Densities of states are of both spins, and are converged to about 5%, except beside narrow peaks and in dips. Those at the Fermi level are averaged over about 0.1 eV, so beside a steep edge they take in its tail.", "The rest of the states lies in shells that aren't named, such as most elements' outer s, or in no orbital, as between the atoms. Most metals' empty p shells aren't projected on, so their neighbours' counts and shares take in part of that weight.", "The d shell of Y is wide enough to take in part of the neighbours' states, so its weight in the filled states and at the Fermi level can be too high."], "structure": {"cell": {"a": 4.864, "c": 4.275}, "sites": [["Y", "2e", 0, 0.5, 0.5], ["Mg", "1a", 0, 0, 0], ["Ge", "1c", 0.5, 0.5, 0], ["C", "1b", 0, 0, 0.5]], "relaxed_in": "r²SCAN", "starting_structure": "a calculated one from the Alexandria database"}, "values": {"filled_shells": {"Y 4d": {"electrons_per_atom": 2.0, "centre_eV": null, "lower_mark_eV": null, "upper_mark_eV": -0.9}, "Ge 4s": {"electrons_per_atom": 1.5, "centre_eV": -8.16, "lower_mark_eV": -8.4, "upper_mark_eV": -6.8}, "Ge 4p": {"electrons_per_atom": 3.4, "centre_eV": -1.93, "lower_mark_eV": -3.6, "upper_mark_eV": -0.9}, "C 2p": {"electrons_per_atom": 3.7, "centre_eV": -2.24, "lower_mark_eV": -4.0, "upper_mark_eV": -0.9}}, "states_at_the_fermi_level_per_eV_per_atom": 0.083, "mean_states_per_eV_per_atom_in_ranges_from_the_fermi_level": {"−1.5 to 0 eV": 0.46, "−0.3 to 0 eV": 0.071, "0 to 0.3 eV": 0.11, "0 to 1.5 eV": 0.29}, "shares_at_the_fermi_level_percent": {"Y 4d": 59, "Ge 4p": 21, "C 2p": 13, "Ge 4s": 1, "the rest": 7}, "states_at_the_fermi_level_per_eV_per_atom_of_its_element": {"Y 4d": 0.12, "Ge 4s": 0.003, "Ge 4p": 0.086, "C 2p": 0.054}}, "ground_state": {"method": "r²SCAN", "program": "our DFT code", "energy_above_hull_meV_per_atom": 55, "magnetic_order": "none"}, "notes_on_the_results": {"notes": ["Part of Y 4d lies far down, among the s bands, which pull its lower mark down to −8.0 eV, and can pull its centre too, which comes out at −2.66 eV, so neither is given as a value.", "Within 1.5 eV of the Fermi level the density of states, per eV and atom and averaged over about 0.1 eV, is highest (0.81) at the lower end of that range. Within 1.5 eV of the Fermi level it is lowest (0.067) at −0.10 eV."]}, "run_times": {"this_property": ["Our DFT code, r²SCAN single point with density of states (5 atoms, 392 k-points, 2,940-point k-mesh for the density of states): 24 s on 4 vCPUs (Intel Xeon)."]}}